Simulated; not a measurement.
{"material": "amorphous SiO₂/largely crystalline HfO₂ with an oxide layer of 75% Zr and 25% Pb", "family": "dipole layers between amorphous silica and largely crystalline hafnia", "design": {"dopant": "Zr", "codopant": "Pb", "share": 25}, "added_cations_1e14_per_cm2": {"Pb": 1.81, "Zr": 5.44}, "method": "Learned potentials made this structure. NEP89 quenched the two films, and PET-MAD relaxed them, and then, with every mass set to 25 u, melted the middle of the stack at 5000 K, held it at 3200 K for 4.5 ps, cooled it to 1400 K in 9 ps and then to 100 K, and relaxed it. r²SCAN at 500 eV (PAW, Γ point, dipole correction) then relaxed it for up to 12 steps, towards 0.12 eV/Å. Atoms tagged 0 stayed where the potentials put them, and those tagged 2 moved as one body. The undoped stacks' and crystalline oxides' values were calculated beforehand in the DFT code, with the same PAW files. A threshold shift is the vacuum step of a blank, which is the same stack with a layer of HfO₂, less this stack's.", "check_against_measurements": "This method missed its check: for six elements, differences between mean shifts were 0.32 V off, where 0.25 was allowed and predicting no change gives 0.44. That supports a large change's direction, and not its size. The other quantities are unchecked. No measured shift was compared for Pb. No measured shift was compared for Zr.", "limits": "There is no silicon channel, gate metal or fixed charge, and the layer was put at the interface by hand. The potentials have no explicit long-range electrostatics. PET-MAD's energies favour large dipoles more than r²SCAN's do, so it probably exaggerates differences between layers. The slab's free faces can set its gap. The melt's height is fixed by an assumed volume for each oxide, which the added thickness mostly repeats.", "note": "This is one small glass. Its step scatters from glass to glass by 0.6 to 1.2 V, depending on the layer, so only the mean of many is a prediction. A state's shares are as the DFT code divides it among the atoms, and another division would give other shares.", "zero_of_the_shifts": "The blank only adds HfO₂ to HfO₂, which should shift nothing, yet its vacuum step lies 0.26 ± 0.05 V from that of the stack with no layer, for an unknown cause. So the zero of these shifts is unsure by about that much, and those from the blank were mostly more negative than the measured ones. This layer's mean shift is negative from the blank and positive from the stack with no layer, so the calculation doesn't show which way it moves a threshold.", "threshold_shift_of_all_cells_V": {"mean": -0.246, "standard_error": 0.059, "cells": 128, "mean_from_the_stack_with_no_layer": 0.019}, "r2SCAN": {"vacuum_step_hafnia_less_silica_eV": -0.664, "slab_gap_eV": 3.777, "highest_filled_state_shares": {"O": 0.96, "Si": 0.0, "Hf": 0.04, "Zr": 0.0, "Pb": 0.0}, "lowest_empty_state_shares": {"O": 0.43, "Si": 0.01, "Hf": 0.11, "Zr": 0.14, "Pb": 0.3}, "threshold_shift_V": -0.11, "largest_force_left_eV_per_angstrom": 0.085, "dopants": {"Pb": {"effective_coordination_number": 4.16, "oxygen_bond_angstrom": 2.446, "share_of_its_oxygens_on_Si": 0.22, "share_of_its_oxygens_on_Hf": 0.89}, "Zr": {"effective_coordination_number": 5.34, "oxygen_bond_angstrom": 2.086, "share_of_its_oxygens_on_Si": 0.12, "share_of_its_oxygens_on_Hf": 0.79}}, "Si_O_Si_bridges": 44, "oxygens_on_one_Si": 8, "O_O_bonds": 0}, "structure_from_the_learned_potentials": {"cell_angstrom": [10.5, 10.5, 29.0], "elements": "O O O O O O Si O O O O Si O Si O O O O O O Si Si O O O Si O O Si Si O O Si O O O Si Si O O O Si O Si O Si O O O O O Si Si Si O O Si Si O Si O Si O Si O O O Si O O O Si O O O Hf O O O Hf Hf Hf O O O Hf Hf O O O O O O O O O O O Hf O O Hf O Hf O Hf O O Hf Hf O O Hf O O Hf Hf Hf O O O O O Hf Hf Hf O O O O O O Hf O O O Hf Hf O O Hf Hf O O Zr O O Zr Zr O O Pb Zr O Pb O O O Zr O O O O O Zr O", "tags": "1000110101101101010001000110101111010011010010111001100011011011001000101211222212112122121222211111122121122121211221122221211112122112111222121111111111111111111111", "positions_angstrom": [[0.291, 5.575, 12.378], [0.661, 9.747, 8.017], [6.392, 0.08, 5.752], [7.056, 6.276, 7.642], [9.046, 1.229, 11.616], [6.739, 4.494, 9.722], [3.548, 4.322, 8.264], [2.502, 10.122, 14.778], [1.014, 5.761, 5.394], [2.196, 8.958, 10.339], [7.203, 9.235, 12.663], [2.032, 4.522, 5.693], [3.66, 6.98, 11.425], [6.372, 9.227, 9.749], [0.21, 8.219, 5.899], [8.554, 2.055, 9.276], [8.786, 9.761, 6.742], [3.709, 5.378, 9.45], [6.623, 9.384, 8.166], [3.448, 2.837, 8.911], [7.683, 5.137, 8.573], [3.588, 8.58, 11.107], [4.848, 4.446, 7.294], [6.923, 8.059, 5.816], [3.56, 4.6, 5.041], [10.328, 6.131, 9.354], [5.111, 4.636, 11.651], [0.083, 6.417, 7.805], [1.62, 10.117, 9.327], [8.781, 2.547, 7.766], [7.06, 7.911, 10.435], [2.586, 4.583, 11.727], [3.928, 9.612, 14.15], [3.703, 9.265, 12.587], [0.452, 0.403, 5.638], [0.501, 2.961, 11.666], [10.4, 6.648, 6.195], [6.131, 1.59, 6.319], [0.725, 4.868, 9.86], [8.73, 7.124, 12.356], [1.228, 3.154, 5.244], [1.015, 4.45, 11.404], [7.602, 1.926, 6.879], [0.953, 1.858, 6.205], [0.101, 7.334, 10.423], [5.069, 4.354, 5.688], [8.779, 5.818, 9.553], [4.816, 9.088, 10.182], [6.662, 2.403, 11.164], [2.431, 1.623, 6.814], [10.278, 2.245, 7.259], [0.171, 1.364, 11.556], [7.816, 1.429, 10.584], [3.51, 1.493, 8.007], [5.62, 2.829, 5.367], [5.017, 1.381, 7.473], [7.275, 7.759, 12.044], [6.576, 4.021, 11.297], [8.871, 6.285, 5.709], [3.814, 5.406, 11.065], [0.784, 0.721, 10.182], [7.275, 6.494, 6.05], [6.158, 6.868, 12.834], [10.306, 7.131, 12.012], [2.263, 4.556, 7.305], [8.531, 4.134, 7.634], [7.06, 0.062, 10.305], [10.399, 9.663, 6.571], [6.222, 5.468, 5.295], [3.064, 0.186, 8.816], [0.76, 0.598, 12.821], [7.186, 9.444, 6.631], [9.266, 0.534, 18.338], [4.064, 10.279, 23.947], [7.148, 9.132, 20.248], [2.429, 6.359, 19.088], [9.3, 2.633, 21.945], [7.56, 7.839, 23.901], [7.566, 10.282, 23.949], [5.811, 3.88, 23.529], [5.981, 2.639, 19.716], [7.562, 1.222, 22.424], [7.549, 1.333, 20.288], [6.054, 1.129, 18.407], [4.061, 2.586, 23.896], [0.402, 9.826, 14.284], [4.066, 6.467, 22.423], [9.313, 0.103, 22.135], [4.125, 6.708, 20.249], [4.06, 5.03, 23.955], [4.288, 5.176, 15.152], [2.306, 2.626, 21.944], [0.566, 5.026, 23.959], [9.308, 7.88, 21.944], [5.815, 0.104, 22.132], [4.106, 0.036, 16.848], [2.089, 1.084, 18.408], [1.63, 5.65, 17.194], [3.606, 4.384, 16.91], [7.547, 6.391, 20.253], [0.534, 1.407, 20.356], [5.815, 9.132, 23.521], [5.809, 2.63, 21.941], [9.294, 5.398, 19.75], [7.561, 5.031, 23.959], [2.232, 2.592, 19.782], [5.682, 8.638, 18.216], [0.556, 2.584, 23.9], [9.31, 3.881, 23.534], [6.001, 7.569, 19.916], [5.814, 5.351, 22.139], [7.872, 3.809, 19.757], [7.563, 6.47, 22.429], [7.264, 0.238, 16.422], [8.454, 8.404, 17.787], [2.316, 9.129, 23.522], [0.567, 6.464, 22.427], [9.278, 2.262, 19.601], [2.955, 4.33, 19.046], [2.322, 7.876, 21.937], [7.555, 2.588, 23.902], [4.07, 7.837, 23.895], [9.314, 5.354, 22.147], [4.038, 8.487, 17.186], [4.062, 1.218, 22.422], [0.052, 4.227, 16.892], [0.615, 6.396, 20.144], [0.179, 3.832, 19.402], [2.432, 8.319, 18.322], [0.571, 7.835, 23.893], [7.079, 8.071, 15.33], [2.314, 5.348, 22.137], [9.314, 9.133, 23.527], [4.093, 1.93, 20.249], [9.303, 5.742, 17.817], [0.564, 10.276, 23.952], [2.421, 1.176, 16.446], [7.119, 9.859, 14.505], [9.179, 2.877, 17.598], [2.311, 0.1, 22.133], [0.562, 1.216, 22.426], [2.312, 3.88, 23.529], [4.103, 6.421, 17.494], [5.815, 7.879, 21.937], [9.096, 1.345, 16.231], [9.003, 0.065, 14.463], [7.585, 4.315, 12.562], [8.757, 7.163, 16.33], [7.449, 10.033, 18.593], [7.293, 5.556, 15.444], [5.284, 3.436, 17.825], [1.371, 6.533, 14.843], [5.653, 6.511, 14.706], [4.264, 8.215, 15.051], [0.692, 9.766, 19.251], [0.573, 8.183, 12.957], [10.35, 8.156, 15.539], [0.504, 0.537, 16.024], [8.275, 4.084, 14.463], [1.784, 3.166, 16.763], [9.847, 2.981, 15.181], [3.912, 2.473, 15.821], [5.215, 0.097, 14.379], [7.232, 2.577, 15.355], [5.63, 1.723, 16.516], [9.893, 5.45, 15.31]]}, "structure_after_r2SCAN": {"cell_angstrom": [10.5, 10.5, 29.0], "elements": "O O O O O O Si O O O O Si O Si O O O O O O Si Si O O O Si O O Si Si O O Si O O O Si Si O O O Si O Si O Si O O O O O Si Si Si O O Si Si O Si O Si O Si O O O Si O O O Si O O O Hf O O O Hf Hf Hf O O O Hf Hf O O O O O O O O O O O Hf O O Hf O Hf O Hf O O Hf Hf O O Hf O O Hf Hf Hf O O O O O Hf Hf Hf O O O O O O Hf O O O Hf Hf O O Hf Hf O O Zr O O Zr Zr O O Pb Zr O Pb O O O Zr O O O O O Zr O", "tags": "1000110101101101010001000110101111010011010010111001100011011011001000101211222212112122121222211111122121122121211221122221211112122112111222121111111111111111111111", "positions_angstrom": [[0.297, 5.639, 12.323], [0.661, 9.747, 8.017], [6.392, 0.08, 5.752], [7.056, 6.276, 7.642], [9.038, 1.202, 11.571], [6.696, 4.477, 9.66], [3.548, 4.322, 8.264], [2.535, 10.268, 14.646], [1.014, 5.761, 5.394], [2.172, 8.945, 10.292], [7.202, 9.285, 12.563], [2.032, 4.522, 5.693], [3.602, 6.984, 11.431], [6.366, 9.223, 9.737], [0.21, 8.219, 5.899], [8.542, 2.06, 9.271], [8.786, 9.761, 6.742], [3.698, 5.391, 9.441], [6.623, 9.384, 8.166], [3.448, 2.837, 8.911], [7.683, 5.137, 8.573], [3.568, 8.574, 11.052], [4.848, 4.446, 7.294], [6.923, 8.059, 5.816], [3.56, 4.6, 5.041], [10.309, 6.15, 9.347], [5.105, 4.654, 11.618], [0.083, 6.417, 7.805], [1.614, 10.13, 9.311], [8.781, 2.547, 7.766], [7.095, 7.916, 10.39], [2.577, 4.562, 11.712], [3.955, 9.76, 14.008], [3.696, 9.354, 12.472], [0.452, 0.403, 5.638], [0.42, 3.019, 11.595], [10.4, 6.648, 6.195], [6.131, 1.59, 6.319], [0.756, 4.926, 9.833], [8.724, 7.156, 12.363], [1.228, 3.154, 5.244], [1.005, 4.488, 11.372], [7.602, 1.926, 6.879], [0.953, 1.858, 6.205], [0.036, 7.391, 10.375], [5.069, 4.354, 5.688], [8.773, 5.789, 9.571], [4.807, 9.019, 10.117], [6.656, 2.42, 11.17], [2.431, 1.623, 6.814], [10.278, 2.245, 7.259], [0.156, 1.411, 11.488], [7.791, 1.435, 10.568], [3.51, 1.493, 8.007], [5.62, 2.829, 5.367], [5.017, 1.381, 7.473], [7.278, 7.789, 12.004], [6.564, 4.042, 11.242], [8.871, 6.285, 5.709], [3.794, 5.412, 11.06], [0.781, 0.763, 10.125], [7.275, 6.494, 6.05], [6.141, 6.926, 12.78], [10.289, 7.188, 11.969], [2.263, 4.556, 7.305], [8.531, 4.134, 7.634], [6.993, 0.094, 10.277], [10.399, 9.663, 6.571], [6.222, 5.468, 5.295], [3.064, 0.186, 8.816], [0.809, 0.687, 12.739], [7.186, 9.444, 6.631], [9.299, 0.736, 18.131], [4.099, 10.527, 23.715], [7.228, 9.326, 20.045], [2.455, 6.556, 18.915], [9.335, 2.88, 21.713], [7.595, 8.086, 23.669], [7.601, 10.529, 23.717], [5.846, 4.128, 23.297], [6.014, 2.863, 19.489], [7.598, 1.469, 22.192], [7.578, 1.542, 20.062], [6.078, 1.347, 18.201], [4.096, 2.834, 23.664], [0.426, 9.932, 14.203], [4.101, 6.714, 22.191], [9.348, 0.35, 21.903], [4.163, 6.937, 20.019], [4.096, 5.277, 23.723], [4.233, 5.323, 14.942], [2.341, 2.874, 21.712], [0.601, 5.274, 23.727], [9.343, 8.128, 21.712], [5.85, 0.351, 21.9], [4.148, 0.232, 16.663], [2.147, 1.226, 18.222], [1.698, 5.828, 17.01], [3.628, 4.556, 16.731], [7.591, 6.608, 20.03], [0.566, 1.628, 20.126], [5.851, 9.379, 23.289], [5.844, 2.877, 21.709], [9.32, 5.594, 19.572], [7.596, 5.278, 23.727], [2.268, 2.789, 19.552], [5.719, 8.882, 18.032], [0.591, 2.832, 23.668], [9.345, 4.128, 23.302], [6.053, 7.79, 19.699], [5.85, 5.598, 21.907], [7.902, 4.021, 19.55], [7.598, 6.717, 22.197], [7.274, 0.422, 16.24], [8.496, 8.609, 17.608], [2.352, 9.376, 23.29], [0.602, 6.711, 22.194], [9.304, 2.463, 19.388], [3.003, 4.546, 18.866], [2.357, 8.123, 21.705], [7.591, 2.835, 23.67], [4.105, 8.084, 23.663], [9.349, 5.601, 21.915], [4.075, 8.689, 17.017], [4.098, 1.465, 22.19], [0.081, 4.407, 16.749], [0.657, 6.601, 19.937], [0.212, 4.042, 19.154], [2.446, 8.485, 18.106], [0.606, 8.082, 23.661], [7.103, 8.225, 15.212], [2.35, 5.596, 21.904], [9.349, 9.38, 23.295], [4.125, 2.146, 20.025], [9.35, 5.938, 17.643], [0.599, 10.523, 23.72], [2.453, 1.35, 16.264], [7.136, 9.988, 14.374], [9.178, 3.076, 17.401], [2.346, 0.348, 21.901], [0.597, 1.464, 22.194], [2.347, 4.127, 23.297], [4.216, 6.623, 17.236], [5.851, 8.126, 21.705], [9.125, 1.522, 16.044], [9.034, 0.149, 14.339], [7.632, 4.418, 12.41], [8.806, 7.339, 16.184], [7.471, 10.251, 18.406], [7.311, 5.687, 15.327], [5.318, 3.647, 17.611], [1.472, 6.671, 14.72], [5.644, 6.636, 14.661], [4.296, 8.382, 14.909], [0.712, 9.94, 19.043], [0.549, 8.271, 12.875], [10.455, 8.297, 15.475], [0.53, 0.702, 15.882], [8.328, 4.26, 14.314], [1.811, 3.332, 16.641], [9.899, 3.143, 15.012], [3.926, 2.66, 15.639], [5.237, 0.256, 14.197], [7.277, 2.739, 15.158], [5.658, 1.908, 16.306], [9.933, 5.625, 15.161]]}, "run_times": ["melt and quench of 2 cells with the learned potential PET-MAD, 64 runs (166 atoms): 2,293 to 5,320 s each on 4 vCPUs (AMD EPYC, Intel Xeon).", "r²SCAN relaxation, 128 runs (166 atoms): 128 to 1,080 s each on 16 vCPUs (AMD EPYC, Intel Xeon).", "HSE06 single point, 4 runs (166 atoms): 468 to 737 s each on 16 vCPUs (AMD EPYC, Intel Xeon)."]}